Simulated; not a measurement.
{"subject": "Diffusion of one Cr adatom at a close-packed step of Ta(110)", "series": ["Adatoms at a close-packed step of Ta(110), in which the adatom changes", "Cr adatoms at a close-packed step of metals' bcc (110) faces, in which the substrate's metal changes"], "substrate": "The cell has Ta₈₀ and one adatom, in 11.37 × 12.28 Å at 90°, and is 25.1 Å high. It was cut from the bcc crystal (a = 3.281 Å in PBEsol), with close-packed rows along x, and its lowest 40 atoms are held. The slab is the vicinal (5 4 1) face, whose straight steps have no kinks and lie only four or five rows apart. The clean slab was relaxed in each semilocal method, also from one random shake, which found nothing lower by over 0.02 eV. No other reconstruction was tried, whatever the real face does.", "method": {"PBEsol": "Plane-wave PAW in the DFT code, with a cutoff of 420 eV (the middle of a smooth one), 3 × 3 k-points centred on Γ, Gaussian smearing of 0.15 eV extrapolated to zero, and a dipole correction. Spin is collinear, with a free moment. Each site and saddle is converged to 0.03 eV/Å on DFT's own forces, and each saddle's DFT curvature along its path is negative or nearly zero, unless a doubt says otherwise. Forces had an SCF tolerance of 1e-6 eV an atom, which is looser than the default. Each energy had the default, and the program's search for lower electronic states. In a magnetic slab that search keeps the order of the slab's moments.", "r²SCAN+rVV10": "Converged in the same way at its own lattice constant (+0.4%), with a cutoff of 510 eV. Its points began at PBEsol's, and it had no search of its own for other sites or paths.", "RPBE": "Converged in the same way at its own lattice constant (+1.8%), with a cutoff of 420 eV. PBEsol's points didn't give its barriers, so it had a search of its own, from those paths.", "search": "The learned potential PET-OMat-S v1.0.0, corrected to this case's 144 PBEsol points, proposed the structures. From 26 unlike places it found 4 sites and traced 5 paths between sites, and 2 exchanges with one surface atom, of which DFT followed the lowest if it came within about 0.6 eV of the hops. Every energy here is DFT's, but which sites a saddle joins, and the stability of each point in other directions, rest on that corrected potential. An exchange that DFT didn't follow can still end far below the adatom's lowest site.", "left_out": "The energies have no zero-point or thermal part, and no spin–orbit coupling. The cell is neutral, and the surface has no defects but those named."}, "known_errors": ["Against 5 measured barriers along steps, r²SCAN+rVV10's median error is 35% (0.27 eV), and against 10 measured Ehrlich–Schwoebel barriers it is 0.15 eV (120% of their mean size), with 0.68 eV the worst. PBEsol's are 39% and 136%, and RPBE's 30% and 98%. Always guessing the median measured value would err by 18% and 0.05 eV (44%), so both miss our marks. It was noticed afterwards that one measured descent probably counts from a trap at the step's brink. Counted so, r²SCAN+rVV10's median error falls to 0.10 eV (85%), which still misses. Real steps have kinks, at which descent can be easier. On flat faces, mostly of metals, r²SCAN+rVV10's barriers have a median error of 26% against 87 measurements, which misses our mark of 20%.", "Against 26 measured adsorption energies of metal atoms, nearly all on metals, r²SCAN+rVV10's median error is 26% (0.53 eV; always guessing the measured median gives 15%), and it binds too strongly in 21. That misses our mark of 10%.", "A harder search from other starts, begun on another potential, was made for 7 random cases of this sort (1 slower one had not ended, and may do worse). It changed none of 27 barriers by over 0.03 eV, and 1 more had a value in only one of the searches. Rearranged structures are only met by chance, and it met one over 0.1 eV below the usual search's lowest in none of those cases.", "In 4 random cases at steps, one more layer with a finer k-mesh and more vacuum changed barriers by a mean of 0.02 eV (4% of their mean size) and at most 0.05 eV, and adsorption energies by a mean of 0.01 eV (1% or less of their mean size) and at most 0.01 eV. It changed one case's Ehrlich–Schwoebel barriers by more, from +0.09 to -0.06 eV by a hop, and from -0.07 to -0.16 by exchange. Wider terraces weren't tried. "], "meanings": "An adsorption energy is from the clean slab and the free atom, and is negative where the atom binds. The terrace's hop runs along the step, between the first and second rows behind the edge's own. A barrier for descending counts from the lowest site at the brink, or from the terrace's if the brink has none. An Ehrlich–Schwoebel barrier is the descent's saddle less that of the terrace's hop. In an exchange the adatom takes the place of an atom of the edge, and pushes it out to the step's foot. Exchange on the terrace and along the foot isn't covered, though on some (100) faces it is the terrace's easier move.", "doubts": ["Some of these results are doubtful; see the notes after them."], "energies_eV": {"barrier for hopping on the terrace": {"PBEsol": 0.332, "r²SCAN+rVV10": 0.255, "RPBE": 0.28}, "barrier for hopping along the step's foot": {"PBEsol": 0.406, "r²SCAN+rVV10": 0.287, "RPBE": 0.323}, "barrier for descending by a hop": {"PBEsol": 1.114, "r²SCAN+rVV10": 0.963}, "adsorption energy at the step's foot": {"PBEsol": -4.146, "r²SCAN+rVV10": -3.742, "RPBE": -3.309}}, "not_found": ["RPBE has no barrier for descending by a hop, as it didn't converge on a saddle at the top of the path."], "agreement_between_methods": ["The barrier for hopping along the step's foot spans 0.119 eV among these 3 methods, or 35% of their mean size.", "The adsorption energy at the step's foot spans 0.837 eV among these 3 methods, or 22% of their mean size.", "They agree on the sign of each energy that more than one of them gives."], "rates_per_second": {"about": "At 25, 100, 250 and 400 °C, for crossing one copy of that saddle from the site that its barrier counts from, by transition-state theory with no tunnelling or recrossing. Every method takes PBEsol's prefactors, which treat the adatom alone, on a held slab, as a quantum harmonic oscillator. The prefactors haven't been checked against measurements, and an error of 0.1 eV in a barrier changes a rate 49-fold at 25 °C and 5.6-fold at 400 °C.", "hopping on the terrace": {"prefactor": "2.4e12, 2.3e12, 2.3e12, 2.3e12 (from vibrations of 2.0, 3.8 and 4.7 THz at the site, and 3.1 and 4.7 THz across the saddle)", "PBEsol": "5.8e6, 7.7e7, 1.5e9, 7.6e9", "r²SCAN+rVV10": "1.2e8, 8.4e8, 8.2e9, 2.9e10", "RPBE": "4.4e7, 3.9e8, 4.7e9, 1.9e10", "fastest_over_slowest": "20, 11, 5.5, 3.8"}, "hopping along the step's foot": {"prefactor": "2.8e12, 2.8e12, 2.8e12, 2.8e12 (from vibrations of 2.7, 3.6 and 4.6 THz at the site, and 3.5 and 4.5 THz across the saddle)", "PBEsol": "3.8e5, 9.2e6, 3.4e8, 2.5e9", "r²SCAN+rVV10": "4.0e7, 3.7e8, 4.8e9, 2.0e10", "RPBE": "9.7e6, 1.2e8, 2.2e9, 1.1e10", "fastest_over_slowest": "1.0e2, 40, 14, 7.8"}, "descending by a hop": {"prefactor": "3.6e12, 3.6e12, 3.6e12, 3.6e12 (from vibrations of 2.3, 3.8 and 4.6 THz at the site, and 2.7 and 4.3 THz across the saddle)", "PBEsol": "5.4e-7, 3.3e-3, 6.7e1, 1.6e4", "r²SCAN+rVV10": "1.9e-4, 3.6e-1, 1.9e3, 2.2e5", "fastest_over_slowest": "3.6e2, 1.1e2, 28, 14"}}, "sites_and_saddles_in_PBEsol": {"terrace site": {"nearest_neighbours_A": "1 Ta at 2.55, 1 Ta at 2.57, 1 Ta at 2.90, 1 Ta at 2.98", "distance_beyond_the_edge's_row_A": -3.92, "height_over_the_edge's_row_A": 1.98, "most_displaced_atom_of_the_slab": "Ta, by 0.10 Å", "adatom's_Bader_charge_e": -0.05, "adatom's_Hirshfeld_moment_muB": 3.41, "cell's_moment_muB": 3.17, "change_in_the_work_function_eV": -0.3, "atoms_around_the_adatom_A": "Cr 0.00 0.00 0.00; Ta 1.01 0.96 -2.13; Ta -0.94 -1.74 -1.63; Ta -1.83 0.93 -2.05; Ta 1.88 -1.68 -1.58; Ta 0.04 -0.79 -4.07"}, "saddle on the terrace": {"energy_over_the_terrace_site_eV": 0.332, "nearest_neighbours_A": "1 Ta at 2.55, 1 Ta at 2.57", "distance_beyond_the_edge's_row_A": -3.89, "height_over_the_edge's_row_A": 2.12, "most_displaced_atom_of_the_slab": "Ta, by 0.15 Å", "adatom's_Bader_charge_e": 0.03, "adatom's_Hirshfeld_moment_muB": 3.81, "cell's_moment_muB": 3.58, "change_in_the_work_function_eV": -0.33, "adatom's_rough_share_of_the_motion_along_the_path": 0.96, "atoms_around_the_adatom_A": "Cr 0.00 0.00 0.00; Ta -0.47 0.98 -2.30; Ta 0.52 -1.77 -1.79; Ta -2.30 -1.65 -1.69; Ta 2.35 0.89 -2.16; Ta -3.29 0.95 -2.22; Ta 3.35 -1.71 -1.73"}, "site at the brink": {"energy_over_the_terrace_site_eV": 0.017, "nearest_neighbours_A": "1 Ta at 2.44, 1 Ta at 2.50, 1 Ta at 2.85, 1 Ta at 2.87", "distance_beyond_the_edge's_row_A": -1.18, "height_over_the_edge's_row_A": 1.84, "most_displaced_atom_of_the_slab": "Ta, by 0.15 Å", "adatom's_Bader_charge_e": -0.11, "adatom's_Hirshfeld_moment_muB": 2.87, "cell's_moment_muB": 2.43, "change_in_the_work_function_eV": -0.21, "atoms_around_the_adatom_A": "Cr 0.00 0.00 0.00; Ta -0.83 -1.66 -1.58; Ta 0.99 1.07 -2.04; Ta -1.85 0.99 -1.93; Ta 1.97 -1.46 -1.50; Ta 0.05 -0.73 -3.96"}, "saddle of the descent by a hop": {"energy_over_the_terrace_site_eV": 1.131, "nearest_neighbours_A": "2 Ta at 2.66", "distance_beyond_the_edge's_row_A": 1.07, "height_over_the_edge's_row_A": 1.95, "most_displaced_atom_of_the_slab": "Ta, by 0.04 Å", "adatom's_Bader_charge_e": 0.08, "adatom's_Hirshfeld_moment_muB": 4.31, "cell's_moment_muB": 4.15, "change_in_the_work_function_eV": -0.3, "adatom's_rough_share_of_the_motion_along_the_path": 0.97, "atoms_around_the_adatom_A": "Cr 0.00 0.00 0.00; Ta 1.44 0.70 -2.12; Ta -1.43 0.70 -2.14; Ta 0.35 -1.19 -3.86; Ta 0.36 3.22 -2.50; Ta -0.53 1.48 -4.49; Ta -2.50 -1.19 -3.89; Ta -2.49 3.23 -2.52; Ta 4.26 0.68 -2.11"}, "site at the step's foot": {"nearest_neighbours_A": "1 Ta at 2.43, 1 Ta at 2.66, 1 Ta at 2.68, 1 Ta at 2.74", "distance_beyond_the_edge's_row_A": 2.5, "height_over_the_edge's_row_A": -0.26, "most_displaced_atom_of_the_slab": "Ta, by 0.12 Å", "adatom's_Bader_charge_e": -0.15, "adatom's_Hirshfeld_moment_muB": 2.42, "cell's_moment_muB": 1.98, "change_in_the_work_function_eV": -0.01, "atoms_around_the_adatom_A": "Cr 0.00 0.00 0.00; Ta 1.02 0.66 -2.10; Ta -0.76 2.54 -0.15; Ta -0.82 -2.03 -1.56; Ta -1.85 0.63 -1.93; Ta 2.00 2.38 -0.22; Ta 2.01 -1.98 -1.54; Ta 0.09 3.31 -2.59"}, "saddle along the step's foot": {"energy_over_the_terrace_site_eV": -0.36, "nearest_neighbours_A": "1 Ta at 2.43, 1 Ta at 2.67, 1 Ta at 2.71", "distance_beyond_the_edge's_row_A": 2.58, "height_over_the_edge's_row_A": -0.12, "most_displaced_atom_of_the_slab": "Ta, by 0.14 Å", "adatom's_Bader_charge_e": -0.05, "adatom's_Hirshfeld_moment_muB": 3.09, "cell's_moment_muB": 2.55, "change_in_the_work_function_eV": -0.03, "adatom's_rough_share_of_the_motion_along_the_path": 0.93, "atoms_around_the_adatom_A": "Cr 0.00 0.00 0.00; Ta -0.40 0.74 -2.28; Ta 0.66 2.56 -0.34; Ta 0.66 -1.97 -1.74; Ta 2.42 0.67 -2.07; Ta -2.12 2.54 -0.35; Ta -2.16 -1.93 -1.67; Ta -3.24 0.70 -2.14"}}, "clean_surface": {"work_function_eV": {"PBEsol": 4.48, "r²SCAN+rVV10": 4.53, "RPBE": 4.24}, "largest_Hirshfeld_moment_of_an_atom_muB": {"PBEsol": 0.0, "r²SCAN+rVV10": 0.38, "RPBE": 0.0}}, "free_atom": {"moment_muB": {"PBEsol": 6.0, "r²SCAN+rVV10": 6.0, "RPBE": 6.0}}, "notes_on_the_results": {"doubts": ["The methods give the adatom unlike spins at its lowest site, with 2.4 μB in PBEsol, 3.8 μB in r²SCAN+rVV10 and 3.3 μB in RPBE.", "The clean slab is magnetic in r²SCAN+rVV10 (up to 0.38 μB on an atom), but not in PBEsol and RPBE. That magnetism may be an error of the functional, which its values then carry."]}, "run_times": ["r²SCAN+rVV10 relaxation of a bulk metal in the DFT code (1 atoms): 12 s on 8 vCPUs (AMD EPYC).", "r²SCAN+rVV10 relaxation of a clean slab (80 atoms): 391 s on one H100.", "PBEsol relaxation of a bulk metal in the DFT code (1 atoms): 8 s on 8 vCPUs (AMD EPYC).", "PBEsol relaxation of a clean slab, 2 runs (80 atoms): 20 to 40 s each on one H100.", "search for sites and paths on the learned potential PET-OMat-S v1.0.0 (81 atoms): 95 s on 8 vCPUs (Intel Xeon).", "PBEsol single points that steer the search in the DFT code, 12 runs (81 atoms): 16 to 33 s each on one H100.", "search for sites and paths on the learned potential PET-OMat-S v1.0.0, corrected to the DFT points so far, 18 runs (81 atoms): 127 to 9,960 s each on 8 vCPUs (AMD EPYC, Intel Xeon).", "PBEsol points that settle a minimum, and its search for lower states, in the DFT code, 5 runs (81 atoms): 66 to 103 s each on one H100.", "PBEsol points that settle a saddle, and its search for lower states, in the DFT code, 13 runs (81 atoms): 68 to 289 s each on one H100.", "PBEsol single point of a clean slab, with the search for lower states, in the DFT code (80 atoms): 34 s on one H100.", "PBEsol states of a free atom in the DFT code (1 atoms): 10 s on 8 vCPUs (AMD EPYC).", "PBEsol single points for the adatom's vibrations in the DFT code, 6 runs (81 atoms): 56 to 63 s each on one H100.", "r²SCAN+rVV10 single point of a clean slab, with the search for lower states, in the DFT code (80 atoms): 223 s on one H100.", "r²SCAN+rVV10 states of a free atom in the DFT code (1 atoms): 31 s on 8 vCPUs (AMD EPYC).", "r²SCAN+rVV10 points that settle a minimum, and its search for lower states, in the DFT code, 3 runs (81 atoms): 169 to 212 s each on one H100.", "r²SCAN+rVV10 points that settle a saddle, and its search for lower states, in the DFT code, 3 runs (81 atoms): 180 to 1,344 s each on one H100.", "RPBE relaxation of a bulk metal in the DFT code (1 atoms): 9 s on 8 vCPUs (AMD EPYC).", "RPBE relaxation of a clean slab, 2 runs (80 atoms): 24 to 44 s each on one H100.", "RPBE single point of a clean slab, with the search for lower states, in the DFT code (80 atoms): 39 s on one H100.", "RPBE states of a free atom in the DFT code (1 atoms): 10 s on 8 vCPUs (AMD EPYC).", "RPBE points that settle a minimum, and its search for lower states, in the DFT code, 16 runs (81 atoms): 74 to 220 s each on one H100.", "RPBE points that settle a saddle, and its search for lower states, in the DFT code, 18 runs (81 atoms): 45 to 404 s each on one H100.", "RPBE single points that steer the search in the DFT code, 13 runs (81 atoms): 17 to 37 s each on one H100.", "search for sites and paths on the learned potential PET-OMat-S v1.0.0, corrected to the DFT points so far, 7 runs (81 atoms): 880 to 4,903 s each on 16 vCPUs (AMD EPYC, Intel Xeon)."]}